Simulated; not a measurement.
{"formula": "CaB2N2H10", "space_group": "C2", "property": "second-order optical susceptibility", "method": {"name": "r²SCAN perturbation theory to third order, for the electrons at low frequency with the ions held, on the structure from r²SCAN+rVV10", "program": "The DFT code, with our own scripts for the figures over directions", "known_error": "In our tests on 17 crystals with gaps over 1.5 eV in r²SCAN, a main entry was typically 15% from the one measured with infrared light and at worst 3 times it, in NaNO₂, and small entries were far rougher."}, "notes": ["The response has local fields but no excitons, and keeps r²SCAN's own gap, which is about 4.2 eV on its k-mesh, though a mesh can miss the band edges.", "d is half of χ⁽²⁾, in Voigt's notation with x along a, y along b and z normal to both. Symmetry, and Kleinman's at low frequency, gives the entries that aren't listed, and all change sign in the inverted crystal.", "A powder's d is Kurtz and Perry's root mean square over orientations, which ignores phase matching. The largest d is a size, without its sign.", "Miller's ratio is the powder's d over the cube of the mean linear susceptibility.", "The groups that contain hydrogen are held in one orientation here. In a real crystal such groups often turn or are disordered, which can average their share of the effect away.", "The remaining notes are on the crystal's structure and ground state.", "The gap in r²SCAN+rVV10 is typically 20 to 30% too narrow, by our tests."], "structure": {"cell": {"a": 9.037, "b": 4.201, "c": 6.316, "beta": 93.45}, "sites": [["Ca", "2a", 0, 0, 0], ["B", "4c", 0.1713, 0.5087, 0.2168], ["N", "4c", 0.1679, 0.098, 0.7147], ["H", "4c", 0.0746, 0.6628, 0.3026], ["H", "4c", 0.1356, -0.0133, 0.5767], ["H", "4c", 0.1515, 0.2281, 0.2593], ["H", "4c", 0.1474, 0.5388, 0.0211], ["H", "4c", 0.1569, 0.3338, 0.6812]], "relaxed_in": "r²SCAN+rVV10", "starting_structure": "a calculated one from the Materials Project"}, "values": {"powder_d_pm_per_V": 0.32, "largest_d_with_pump_and_harmonic_polarised_alike_pm_per_V": 0.46, "light_polarised_for_that_d": "at θ = 38° from z and φ = 56° from x", "d_pm_per_V": {"d22": 0.37, "d23": -0.35, "d14": -0.23, "d16": 0.09}, "refractive_indices_for_light_polarised": {"at θ = 5° from z and φ = 180° from x": 1.653, "along b": 1.68, "at θ = 85° from z and φ = 0° from x": 1.696}, "miller_ratio_pm_per_V": 0.054}, "ground_state": {"method": "r²SCAN+rVV10", "program": "dft", "energy_above_hull_meV_per_atom": 37, "magnetic_order": "none"}, "run_times": {"this_property": ["r²SCAN DFPT Raman tensors and χ⁽²⁾ with their ground state (15 atoms, 48 k-points, 100-point k-mesh for the density and further k-points of its own for the field's response): 28 s on 16 vCPUs (AMD EPYC)."]}}